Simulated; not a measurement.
{"formula": "Sc2PdGa8", "space_group": "P4/mmm", "property": "Bader charges", "method": {"name": "r²SCAN, with Bader's analysis of the density", "program": "our DFT code", "known_error": "In our tests on over 100 crystals, our DFT code's and VASP's mean charges of an element differed by 0.01 e in the median, and by about 0.3 e at most, in perchlorates, where our DFT code's match a calculation with all the electrons."}, "notes": ["Sites are numbered by element in the order of the structure's list, and are given only where an element's atoms differ by 0.05 e or more.", "A Bader charge is not an oxidation state: in a salt it's usually smaller, and in an alloy it also counts how the atoms share the space.", "Our own script averages the atoms' charges, and gives any maximum of the density on a bond between two like atoms of a non-metal or metalloid to those atoms.", "Electrons between the atoms, as in an electride, count as an atom's unless the density has a maximum there."], "structure": {"cell": {"a": 4.182, "c": 10.727}, "sites": [["Sc", "2g", 0, 0, 0.316], ["Pd", "1a", 0, 0, 0], ["Ga", "2e", 0, 0.5, 0.5], ["Ga", "2h", 0.5, 0.5, 0.3089], ["Ga", "4i", 0, 0.5, 0.1333]], "relaxed_in": "r²SCAN", "starting_structure": "a calculated one from the Alexandria database"}, "values": {"mean_charges_e": {"Sc": 1.42, "Pd": -0.95, "Ga": -0.24}, "charges_of_unlike_sites_e": {"Ga1": -0.5, "Ga2": -0.43, "Ga3": 0.0}, "mean_basin_volumes_Å3": {"Sc": 11.3, "Pd": 19.1, "Ga": 18.2}}, "ground_state": {"method": "r²SCAN", "program": "our DFT code", "energy_above_hull_meV_per_atom": 2, "magnetic_order": "none"}, "run_times": {"this_property": ["Our DFT code, r²SCAN single point with Bader charges (11 atoms, 486 k-points): 33 s on 4 vCPUs (AMD EPYC)."]}}